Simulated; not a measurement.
{"formula": "YInSn", "space_group": "P3m1", "property": "Mössbauer parameters", "of": {"nucleus": "119Sn"}, "method": {"name": "r²SCAN", "program": "dft", "known_error": "In our tests its isomer shifts missed 27 measured ones by 0.12 mm/s on average, and its splittings were typically a quarter off, and too large for tin(II)."}, "notes": ["The parameters are for atoms at rest. Velocities are for the γ ray of 23.87 keV. The splitting has the sign of eQVzz, for the excited level's tabulated quadrupole moment Q of −132 mb (Stone, IAEA, INDC(NDS)-0833, 2021).", "The isomer shift is against CaSnO₃ or SnO₂, from the density at the nucleus by a straight line that is fitted to the measured shifts of 27 sites. How well it ranks similar crystals hasn't been tested.", "Spin–orbit coupling is left out, which can move the gradients at and beside In and Sn. In our tests it moved some heavy elements' by next to nothing, and Bi's in Bi₂Se₃ by over half."], "structure": {"cell": {"a": 4.559, "c": 4.571}, "sites": [["Y", "1a", 0, 0, 0], ["In", "1b", "1/3", "2/3", 0.3665], ["Sn", "1c", "2/3", "1/3", 0.614]], "relaxed_in": "r²SCAN", "starting_structure": "a guess, made by putting other elements into a known structure and scaling its cell"}, "values": {"sites": {"Sn": {"isomer_shift_mm_per_s": 1.92, "quadrupole_splitting_mm_per_s": -0.15, "Vzz_1e21_V_per_m2": 1.79, "asymmetry": 0, "Vzz_axis": "along c"}}}, "ground_state": {"method": "r²SCAN", "program": "dft", "energy_above_hull_meV_per_atom": 138, "magnetic_order": "none"}, "notes_on_the_results": {"notes": ["By Löwdin's projections, Sn's valence shell holds 1.29 s and 2.91 p electrons, of which the p orbital along the axis of Vzz holds 0.99 electrons, and the two across it 0.96 each on average. These counts move charge from anions to cations, so they compare only between sites with like neighbours, and to about 0.03 electron. In our tests an imbalance of under 0.2 electron followed the gradient poorly. In a few test crystals an s electron was worth about +3.6 mm/s of shift, and a p electron −0.4."]}, "run_times": {"this_property": ["r²SCAN single point with electric field gradients (3 atoms, 14,700 k-points): 33 s on 16 vCPUs (Intel Xeon).", "r²SCAN single point with electric field gradients (3 atoms, 4,860 k-points): 40 s on 4 vCPUs (Intel Xeon).", "r²SCAN single point (3 atoms, 15×15×15 k-mesh): 40 s on 4 vCPUs (Intel Xeon).", "Together these used 14 vCPU-minutes."]}}